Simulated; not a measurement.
{"material": "amorphous Si₉₃N₇ at 2.479 g/cm³", "nominal_atomic_percent": {"N": 7.0, "Si": 93.0}, "how_its_cells_were_made": "Learned potentials (NEPs) cooled 6 melts of about 101 atoms (starting temperature 2000 to 2200 K) at 3.5 to 60 K/ps, at the stated density. Of several coolings of each, the amorphous one of lowest energy was annealed by the learned potential PET-MAD. The amorphous ones were 6 from NEP89. VASP, in r²SCAN+rVV10 without spin, then relaxed each glass's atoms at 0 K. Springs hindered gas molecules from forming while it was hot. The density is an input. So fast a quench leaves far more dangling bonds than a real film has, and the composition may really crystallise or unmix.", "cell": "Number 1 of 6. One cell's values scatter about the glass's.", "atoms_in_the_cell": {"N": 8, "Si": 96}, "structure": {"method": "A learned potential's quench, last relaxed in r²SCAN+rVV10 by our DFT code.", "cubic_cell_side_angstrom": 12.344, "positions_angstrom": {"N": [[5.73, 1.66, 6.66], [9.4, 10.76, 7.8], [3.35, 6.66, 1.24], [8.27, 1.1, 7.63], [1.56, 7.1, 3.41], [0.75, 7.89, 0.97], [11.62, 10.16, 1.62], [8.12, 3.01, 5.46]], "Si": [[9.2, 12.23, 4.64], [0.94, 7.86, 11.56], [8.5, 8.08, 3.41], [9.05, 1.23, 9.19], [4.61, 1.09, 7.91], [11.2, 10.84, 10.82], [0.17, 0.35, 3.38], [1.41, 5.87, 4.66], [5.45, 0.49, 5.35], [8.04, 2.45, 10.92], [10.49, 5.28, 3.8], [2.34, 1.32, 7.48], [4.68, 7.22, 2.26], [10.03, 7.58, 0.1], [1.72, 5.18, 8.98], [10.69, 5.33, 0.13], [6.08, 6.96, 6.25], [4.67, 9.23, 11.44], [3.34, 4.53, 5.37], [7.96, 7.54, 1.11], [4.04, 9.03, 3.47], [6.86, 4.39, 8.27], [7.81, 10.1, 10.74], [7.21, 7.76, 10.05], [7.29, 5.32, 1.26], [9.02, 4.56, 5.54], [4.72, 3.77, 3.59], [6.07, 5.56, 3.18], [1.89, 2.7, 5.74], [6.11, 3.54, 10.3], [9.39, 4.52, 1.83], [2.51, 11.76, 1.41], [8.49, 11.9, 6.81], [5.96, 8.67, 0.97], [3.82, 6.12, 11.97], [7.6, 6.33, 4.73], [5.87, 1.72, 3.47], [11.21, 8.49, 10.66], [10.75, 7.69, 3.7], [6.6, 10.65, 2.0], [1.67, 5.64, 11.21], [9.57, 4.26, 10.72], [11.31, 0.59, 5.26], [9.3, 2.23, 2.08], [11.55, 8.42, 1.61], [6.71, 10.96, 5.72], [12.21, 11.01, 6.26], [11.22, 8.84, 5.75], [2.44, 1.82, 1.51], [1.93, 10.24, 5.48], [5.59, 9.65, 7.16], [4.9, 5.19, 7.12], [5.62, 1.27, 1.18], [1.77, 8.85, 3.61], [3.56, 6.57, 8.42], [4.58, 0.41, 11.55], [7.28, 8.23, 7.77], [4.41, 11.17, 2.67], [4.89, 7.31, 10.22], [2.54, 8.32, 7.07], [9.4, 11.27, 9.48], [8.13, 1.9, 4.07], [9.47, 9.02, 7.35], [4.64, 11.19, 8.5], [2.43, 11.71, 11.49], [0.13, 4.1, 3.6], [1.07, 11.75, 8.12], [0.7, 10.64, 2.5], [0.53, 4.8, 0.8], [4.4, 8.43, 5.65], [12.04, 5.89, 7.96], [7.31, 2.4, 6.93], [10.66, 11.31, 0.71], [4.33, 3.2, 1.33], [2.46, 9.49, 10.93], [11.94, 2.87, 5.57], [4.34, 2.15, 9.97], [5.52, 4.62, 12.24], [3.4, 12.02, 4.65], [10.38, 7.33, 8.82], [0.54, 12.33, 10.29], [1.69, 6.65, 1.74], [7.94, 10.31, 3.88], [0.29, 2.26, 10.45], [7.86, 1.22, 0.51], [10.73, 2.9, 9.19], [2.15, 1.47, 3.79], [8.29, 11.23, 0.45], [10.79, 4.1, 7.15], [5.73, 11.04, 10.49], [0.47, 2.52, 0.44], [2.19, 2.87, 9.25], [8.52, 5.91, 9.41], [11.28, 1.12, 1.56], [0.57, 7.28, 6.37], [2.58, 10.07, 8.66]]}}, "density": {"method": "It's an input.", "g_per_cm3": 2.48}, "pressure": {"method": "The static pressure at that density, in r²SCAN+rVV10 by our DFT code.", "known_error": "It was within 1.5 GPa of VASP's in 19 films. It depends on the quench, and isn't a prediction of a deposited film's stress.", "gpa": 3.1}, "thermal_conductivity": {"method": "Calculated by the harmonic theory of Allen and Feldman, in r²SCAN+rVV10 without spin, by our plane-wave PAW DFT code. That relaxed the cell's atoms again at its volume, to 0.003 eV/Å, and found its force constants by perturbation theory, at 500 eV and the k-point (¼, ¼, ¼). They were interpolated to 4×4×4 wavevectors. The long-ranged forces of the Born charges are left out in this cell, where the filled and empty levels at that k-point, which may be a defect's, lie within 0.5 eV, and the levels there are smeared by 0.05 eV. A mode's diffusivity sums its couplings to the others by the heat flux, and we gave that sum's delta function a Gaussian's standard deviation of 1.2 meV, which is four spacings of the lower half of the modes. The modes have Bose–Einstein statistics, and the structure is frozen at every temperature. Anharmonicity, the long free paths of sound waves, any electrons' heat and a film's interfaces are left out.", "known_error": "It failed its check, and can read far too low. For 17 films of silicon nitride, silicon and carbon at room temperature, it gave a median 0.7 of the measured value, and 0.4 to 1.0 for eight in ten. It told them apart no better than one constant does. Hydrogenated silicon came out at a third of the measured value, and a bulk diamond-like carbon at under a tenth. Three carbon films read 0.8 to 1.5 at room temperature, and 0.4 to 0.9 at 100 K.", "cautions": ["Some of these results are doubtful; see the notes after them."], "at_300_k_w_per_m_k": 0.803, "along_x_y_and_z_at_300_k_w_per_m_k": [0.819, 0.838, 0.751], "by_temperature_w_per_m_k": {"100 K": 0.465, "150 K": 0.622, "200 K": 0.714, "250 K": 0.768, "300 K": 0.803, "400 K": 0.841, "500 K": 0.86, "600 K": 0.871}, "notes_on_the_results": {"cautions": ["In this cell, halving or doubling the Gaussian changes the value at 300 K by 11%.", "In this cell, halving or doubling the Gaussian changes the value at 100 K by 18%."]}}, "run_times": ["r²SCAN+rVV10 relaxation, perturbation theory and Allen–Feldman sums in our DFT code (104 atoms): 1,770 s on 16 vCPUs (AMD EPYC)."]}